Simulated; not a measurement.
{"formula": "Li2CuNiF6", "space_group": "P2_1/c", "property": "Bader charges", "method": {"name": "r²SCAN+U (U = 3 eV on Cu and 2.4 eV on Ni), with Bader's analysis of the density", "program": "our DFT code", "known_error": "In our tests on over 100 crystals, our DFT code's and VASP's mean charges of an element differed by 0.01 e in the median, and by about 0.3 e at most, in perchlorates, where our DFT code's match a calculation with all the electrons."}, "notes": ["Sites are numbered by element in the order of the structure's list, and are given only where an element's atoms differ by 0.05 e or more.", "A Bader charge is not an oxidation state: in a salt it's usually smaller, and in an alloy it also counts how the atoms share the space.", "Our own script averages the atoms' charges, and gives any maximum of the density on a bond between two like atoms of a non-metal or metalloid to those atoms.", "The remaining notes are on the crystal's structure and ground state.", "In our tests on five chlorides and bromides, the gap in r²SCAN with a U was up to 1.5 eV too narrow. We have tested no fluoride, whose gap may be several eV too narrow.", "r²SCAN+U can choose the wrong magnetic order, or give one to a crystal that really has none.", "Where Cu is beyond divalent, the gap and the moments can be false: r²SCAN with a U gave both to LaCuO₃, whose films are paramagnetic metals (Wang et al., arXiv:2504.07369, 2025)."], "caution": "The crystal's structure or ground state is in some doubt; see the notes after the results.", "structure": {"cell": {"a": 4.993, "b": 5.13, "c": 9.191, "beta": 121.53}, "sites": [["Li", "4e", 0.2482, 0.0341, 0.7396], ["Cu", "2a", 0, 0, 0], ["Ni", "2d", 0.5, 0, 0.5], ["F", "4e", 0.0956, 0.1792, 0.436], ["F", "4e", 0.2377, 0.6728, 0.4127], ["F", "4e", 0.4102, 0.1062, 0.2694]], "relaxed_in": "r²SCAN+U (U = 3 eV on Cu and 2.4 eV on Ni)", "starting_structure": "a calculated one from the Alexandria database"}, "values": {"mean_charges_e": {"Li": 0.92, "Cu": 1.43, "Ni": 1.49, "F": -0.8}, "charges_of_unlike_sites_e": {"F1": -0.77, "F2": -0.78, "F3": -0.83}, "mean_basin_volumes_Å3": {"Li": 3.1, "Cu": 9.0, "Ni": 8.7, "F": 12.7}}, "ground_state": {"method": "r²SCAN+U", "program": "our DFT code", "energy_above_hull_meV_per_atom": 23, "magnetic_order": "antiferromagnetic", "kind_of_order_is_decided_in_this_method": false}, "notes_on_the_results": {"notes": ["The remaining notes are on the crystal's structure and ground state.", "The magnetic order is undecided, since the lowest states are too close to rank with confidence.", "The gap depends on the order: in r²SCAN+U and on the same k-points, another state, with a net moment of 1.0 μB per formula unit, has a gap that is 0.16 eV narrower."]}, "run_times": {"this_property": ["Our DFT code, r²SCAN+U single point with Bader charges (20 atoms, 192 k-points, spin-polarised): 2.1 min on 16 vCPUs (Intel Xeon)."]}}